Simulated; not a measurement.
{"formula": "Eu3S4", "space_group": "I-43d", "property": "relaxed structure and ground state", "method": {"name": "LAK", "program": "VASP 6.6.1", "in_general": "The crystal is relaxed with density functional theory in VASP, a plane-wave PAW code, using LAK, a meta-GGA functional, with spin. DFT starts from a learned potential's guess (PET-MAD or PET-OMat) where that lies near the starting structure, and from the starting structure too where the guess goes far. A few collinear magnetic orders are tried wherever a moment survives, and the relaxation keeps the starting symmetry unless such an order lowers it. All this is at 0 K, for perfectly ordered crystals, without zero-point energy, spin–orbit coupling, a Hubbard U or long-range dispersion forces. VASP gives the energies, forces and stresses, and our own optimiser moves the atoms and the cell, with the stress corrected for the finite cutoff.", "caveats": ["The ground state's runs didn't search the filling of the open d or f shell, so a state of lower energy, perhaps with a gap, may have been missed."]}, "caution": "Some of these results are doubtful; see the notes after them.", "values": {"volume_Å3_per_atom": 23.58, "density_g_per_cm3": 5.88, "formation_energy_eV_per_atom": -2.081, "band_gap_eV": 0.0, "magnetic_order": "ferromagnetic", "net_spin_moment_μB_per_formula_unit": 19.0, "largest_atomic_spin_moment_μB": 6.48}, "structure": {"cell": {"a": 8.708}, "sites": [["Eu", "12a", 0.375, 0, 0.25], ["S", "16c", 0.0698, 0.0698, 0.0698]], "relaxed_in": "LAK", "starting_structure": "a measured one from the Crystallography Open Database", "before_relaxation": {"space_group": "I-43d", "cell": {"a": 8.527}, "sites": [["Eu", "12a", 0.375, 0, 0.25], ["S", "16c", 0.0721, 0.0721, 0.0721]]}}, "measured": ["Measured at an unlisted temperature: a = 8.527 Å (Palazzi and Jaulmes, Materials Research Bulletin 13, 1153, 1978; COD 1525042). The relaxed volume is 6.5% larger. In the measured cell, the relaxed fractional coordinates put every atom within 0.04 Å of its measured place."], "notes_on_the_results": {"notes": ["Relaxed Eu₃S₄: space group I-43d, 14 atoms in the primitive cell, 23.58 Å³ per atom, 5.88 g/cm³", "Neighbours: Eu has 8 S (4 at 2.89 and 4 at 3.15 Å). S has 6 Eu (3 at 2.89 and 3 at 3.15 Å).", "Formation energy: −2.081 eV per atom, from hcp Eu (space group P6_3/mmc, ferromagnetic in LAK; LAK puts this form 55 meV per atom lower than bcc Eu) and orthorhombic S₈ (space group Fddd).", "Magnetism: ferromagnetic, with a net moment of 19.00 μB per formula unit (μ₀M = 1.341 T). The pairs that S bridges at over 140° are Eu–S–Eu at 5.96 Å (162°). The moments within atomic spheres, whose radii are about 0.4 of each atom's shortest bond and so grow with it, are Eu 6.48, S −0.18 μB.", "This is the lowest state found from 14 collinear starts (four more did not converge). On one structure close to the final one, rougher runs with fewer k-points give the states these energies in meV per Eu, by the share of Eu–Eu pairs that are opposed: parallel, 0; 2/3 at 4.07 Å and 2/3 at 5.96 Å, +23; half at 4.07 Å and half at 5.96 Å, +26. With each relaxed and with the full k-points, the best other state lies 25 meV per Eu higher.", "The starting symmetry leaves electrons in a partly filled degenerate level, so strains that split it were tried too, and led to this state.", "Parallel spins gain 9.8 meV per Eu on leaving the crystal's symmetry, under which the electrons share a degenerate level's orbitals equally. That comes from filling some of those orbitals rather than others, together with the distortion, and mostly from the filling if the atoms hardly move.", "Band gap (LAK): none, as the valence and conduction bands overlap, by at least 0.15 eV. The density of states at the Fermi level, averaged over about 0.1 eV, is 1.37 per eV per atom. Its spin polarisation is 100%, in favour of the majority spin. It is a half-metal: the minority spin has a gap of 3.58 eV, with the Fermi level 0.43 eV above the gap's lower edge. But LAK puts europium's filled 4f states too high, which often closes a gap, and makes what is said of the two spins unreliable. The electrons here nearly fill whole bands, so the real crystal may well be a semiconductor."], "on_the_method": {"caveats": ["The density of states at the Fermi level, averaged over about 0.1 eV, is 1.37 per eV per atom. Its spin polarisation is 100%, in favour of the majority spin. It is a half-metal: the minority spin has a gap of 3.58 eV, with the Fermi level 0.43 eV above the gap's lower edge. But LAK puts europium's filled 4f states too high, which often closes a gap, and makes what is said of the two spins unreliable."]}}, "run_times": {"this_calculation": ["VASP, LAK single point, 9 runs (14 atoms, spin-polarised, light settings): from 5.9 min to 2.3 h (both of those: 3×3×3 k-mesh) on 4 vCPUs, summing to 5.5 h.", "VASP, LAK single point, 10 runs (14 atoms, spin-polarised): from 13 min (6×6×6 k-mesh) to 3.4 h (80 k-points, light settings) on 16 vCPUs (AMD EPYC), summing to 13 h.", "The learned potential PET-OMat, finite-difference Hessian to precondition DFT's relaxation, 4 runs (14 atoms): 10 to 13 s each on 4 vCPUs, summing to 45 s.", "VASP, LAK relaxation, 4 runs (14 atoms, spin-polarised): from 13 min (4×4×4 k-mesh, 4 steps) to 61 min (175 k-points, 3 steps) on 16 vCPUs (AMD EPYC), summing to 2.8 h.", "VASP, LAK single point, unfinished, 5 runs (spin-polarised): from 6.0 h (28 atoms, 54 k-points, light settings) to 6.0 h (14 atoms, 175 k-points) on 16 vCPUs (AMD EPYC), summing to 30 h.", "VASP, LAK single point with band energies (14 atoms, 175 k-points, bands at 65 k-points, spin-polarised): 40 min on 16 vCPUs (Intel Xeon).", "Together these used 758 vCPU-hours."]}}